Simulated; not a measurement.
{"formula": "PdSeO4", "space_group": "C2/c", "property": "band gap", "method": {"name": "HSE06, without phonons or spin–orbit coupling, but for the values that name the coupling", "program": "dft", "known_error": "We have no test on such crystals, and in our tests on nine compounds of Pd, Pt or Ir without moments, none an oxide, fluoride or chloride, HSE06 missed the measured gap by 0.3 eV on average, either way."}, "notes": ["If this gap lies between the filled and the empty d levels of Pd, excitations within that shell can absorb light far below it.", "HSE06's band edges were sought on its k-mesh, at points where the ground state's bands lie at or near their edges, and where its own levels pointed to a narrower gap. So a place that symmetry doesn't fix is usually taken from those bands, and is only rough.", "Coordinates of k are in the reciprocal axes of the conventional cell."], "caution": "The crystal's structure or ground state is in some doubt; see the notes after the results.", "structure": {"cell": {"a": 7.944, "b": 5.918, "c": 7.913, "beta": 96.97}, "sites": [["Pd", "4c", 0.25, 0.25, 0], ["Se", "4e", 0, 0.0712, 0.25], ["O", "8f", 0.0182, 0.2302, 0.0796], ["O", "8f", 0.1771, 0.0798, 0.783]], "relaxed_in": "r²SCAN", "starting_structure": "a calculated one from the Materials Project"}, "values": {"band_gap_eV": 3.31, "gap_type": "indirect", "valence_top_at": "Γ", "conduction_bottom_at": "near k = (0.88, 0, −0.39)", "least_direct_gap_eV": 3.46, "least_direct_gap_at": "near k = (0.95, 0, −0.22)", "band_gap_with_spin_orbit_eV": 3.24}, "ground_state": {"method": "r²SCAN", "program": "dft", "energy_above_hull_meV_per_atom": 77, "band_gap_eV": 1.69, "magnetic_order": "none"}, "notes_on_the_results": {"notes": ["The gap with spin–orbit coupling is HSE06's, less the 0.07 eV that the coupling takes from the gap in r²SCAN on this structure.", "The remaining notes are on the crystal's structure and ground state.", "Learned potentials relaxed some other structures of this formula and put them higher, and DFT didn't calculate them, so one may still be lower."]}, "run_times": {"this_property": ["HSE06 single point with band energies (12 atoms, 48 k-points, bands at 6 k-points): 65 s on 16 vCPUs (AMD EPYC).", "r²SCAN+SOC single point with band energies (12 atoms, 48 k-points, with a search for the band edges): 2.0 min on 16 vCPUs (AMD EPYC).", "Together these used 49 vCPU-minutes.", "Of these, the runs added for a study of the band edges with spin–orbit coupling used 32 vCPU-minutes."]}}